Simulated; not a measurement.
{"title": "Si₂Cl₆(g) → Si₂Cl₅* + Cl*, at whichever two nearby dimer atoms give the lowest path (bare Ge and bare Ge) on Ge(001)-2×1", "sort": "dissociative adsorption", "process": "epitaxy on Ge from the vapour, or its doping, pretreatment or contamination", "equation": "Si₂Cl₆(g) → Si₂Cl₅* + Cl*", "surface": "Ge(001)-2×1: rows of dimers, eight to a cell. It is clean. The site is whichever two nearby dimer atoms give the lowest path (Ge and Ge), which are bare. In the equation, * marks a group on the surface.", "molecules": ["hexachlorodisilane"], "series": [{"series": "dissociative adsorption, as the reaction changes (crystal: Ge; face: (001)-2×1; cover of the other sites: none; at whichever two nearby dimer atoms give the lowest path (bare Ge and bare Ge))", "what_changes": "the reaction", "here": "Si₂Cl₆(g) → Si₂Cl₅* + Cl*"}, {"series": "dissociative adsorption, as the crystal changes (reaction: Si₂Cl₆(g) → Si₂Cl₅* + Cl*; face: (001)-2×1; cover of the other sites: none; site: whichever two nearby dimer atoms give the lowest path)", "what_changes": "the crystal", "here": "Ge, at whichever two nearby dimer atoms give the lowest path (bare Ge and bare Ge)"}], "method": {"slab": "The slab has 7 atomic layers, and was built at the bulk's r²SCAN+rVV10 lattice constants. Its lowest two layers are held, as is the underside's ending of H. The top's reconstruction and cover were chosen, and weren't tested against others. For this record DFT relaxed all but the 64 held atoms of the slab's 144 (Ge₁₁₂H₃₂), in a periodic cell of 16.00 by 16.00 Å at 90° (2.56 nm²) that is 27.5 Å high.", "dft": "Plane-wave PAW DFT in our DFT code, with a cutoff of 510 eV (around which the plane waves fade out), the single k-point (0.25, 0.25), Gaussian smearing of 0.02 eV and a dipole correction. Each gas is one molecule in a box, at the same cutoff. Structures were converged on r²SCAN+rVV10's own forces, to 0.03 eV/Å unless a doubt says otherwise, by our optimiser, in which a learned potential only chooses the next point. Each energy is then a single point with a search for lower electronic states, magnetic ones included. The values in HSE06-D3(BJ), rev-vdW-DF2 and RPBE are such single points on r²SCAN+rVV10's structures, and not those methods' own minima or saddles. RPBE has no dispersion term, so can put a state that dispersion binds, as it does a large adsorbed molecule, far too high.", "search": "Paths were searched with the potential PET-MAD (PET-MAD-S 1.6, learned from r²SCAN without spin), with D3(BJ) added. From 10 choices of reacting atoms it relaxed 144 poses with the bonds half made, tried to climb from 22 of them to saddles, and drove the bonds from 10 other starts, and found 7 paths, repeats included. The choices were of these sorts: the two halves go to the two atoms of one dimer; the two halves go to neighbouring atoms of two dimers in one row; the two halves go to facing atoms of two dimer rows; the two halves go to opposite ends of two neighbouring dimers. 3 of the lowest paths were then tried in DFT. The record gives one that runs downhill from the gas if there is one, and otherwise the lowest, preferring those without side reactions. Each saddle has a negative curvature in DFT, and was followed down on both sides. A lower path, or another reaction altogether, may exist. Any barrier between the gas and the path's start wasn't searched for in DFT.", "zero_point_terms": "They are harmonic, from the vibrations of 16 atoms at and around the reacting bonds, with all the others held. Each is for r²SCAN+rVV10's own states, and needn't suit a method whose value is between others.", "warnings": "The optimiser's points go through the program's interface for dynamics, which can warn of a trajectory's energy whenever the search jumps to an unrelated structure. A real change of electronic state at a given structure shows against its single point, and is then listed as a doubt."}, "known_errors": ["This sort of step missed our check against measurements. Against 3 measured activation energies of hydrides' and HCl's sticking on Si(001) and Ge(001), with zero-point terms added and the lowest of our mechanisms for each, r²SCAN+rVV10 was off by 0.33 eV on average (98% of their mean size), and too low in each. On the same structures the error was 0.26 eV (77%) in HSE06-D3(BJ), 0.21 eV (62%) in rev-vdW-DF2, 0.19 eV (57%) in RPBE. An apparent activation energy of sticking is only a rough measure of the saddle's energy from the gas.", "In 94 random steps of this kind, a second search with two to four times the tries found a path more than 0.1 eV lower, or one with no barrier, in 6, where barriers averaged 1.0 eV. Six slower ones hadn't ended, and neither search can find a mechanism that wasn't among its routes.", "On our structures, mostly of non-metals, VASP's single points repeated 133 of r²SCAN+rVV10's barriers to 0.008 eV on average (1% of their mean size), and 159 reaction energies to 0.012 eV (1%). A finer k-mesh moved such values by under 0.01 eV on average (under 1%), and by 0.17 eV at most.", "Energies are electronic ones, extrapolated to no smearing, with no zero-point, thermal or entropy terms and no spin–orbit coupling. They hold for this slab and coverage, and the slab's size wasn't varied for this case."], "reacting_bonds": {"site_and_mechanism": "the two halves go to facing atoms of two dimer rows", "bonds_to_form": ["Si146–Ge10", "Cl147–Ge11"], "bonds_to_break": ["Si146–Cl147"]}, "outcome": "Two saddles were found on the path.", "values": [{"quantity": "barrier", "definition": "The energy of saddle 1 less that of the path's start. It's the path's largest rise from a minimum to a later saddle.", "eV": {"r²SCAN+rVV10": 0.11, "HSE06-D3(BJ)": 0.15, "rev-vdW-DF2": 0.12, "RPBE": 0.31}, "agreement": "The slab's 3 methods with dispersion span 0.04 eV, or 36% of r²SCAN+rVV10's value.", "zero_point_term_to_add_eV": {"r²SCAN+rVV10": -0.01}}, {"quantity": "saddle's energy from the gas", "definition": "The energy of saddle 1 less that of the reactants apart. It's negative where the saddle lies below the gas's level.", "eV": {"r²SCAN+rVV10": -0.49, "HSE06-D3(BJ)": -0.76, "rev-vdW-DF2": -0.41, "RPBE": 0.85}, "agreement": "The slab's 3 methods with dispersion agree on the sign, and span 0.35 eV, or 71% of r²SCAN+rVV10's value. RPBE, without dispersion, has the opposite sign to r²SCAN+rVV10.", "zero_point_term_to_add_eV": {"r²SCAN+rVV10": 0.0}}, {"quantity": "reverse barrier", "definition": "The energy of saddle 1 less that of the path's end. It's the largest such rise on the way back from the path's end.", "eV": {"r²SCAN+rVV10": 1.02, "HSE06-D3(BJ)": 1.02, "rev-vdW-DF2": 0.88, "RPBE": 1.13}, "agreement": "The slab's 3 methods with dispersion span 0.14 eV, or 14% of r²SCAN+rVV10's value.", "zero_point_term_to_add_eV": {"r²SCAN+rVV10": -0.02}}, {"quantity": "largest rise", "definition": "Each method's own largest rise from one state to a later one, between the reactants and the products, among the states that it calculated. In r²SCAN+rVV10 it's from the path's start to saddle 1.", "eV": {"r²SCAN+rVV10": 0.11, "HSE06-D3(BJ)": 0.15, "rev-vdW-DF2": 0.12, "RPBE": 0.85}, "agreement": "The slab's 3 methods with dispersion span 0.04 eV, or 36% of r²SCAN+rVV10's value.", "zero_point_term_to_add_eV": {"r²SCAN+rVV10": -0.01}}, {"quantity": "adsorption energy", "definition": "The energy of intermediate 1 less that of the reactants apart. It's negative where the gas binds. In that state Ge10–Si146 formed already, though none of the step's bonds has parted. Only places near the reacting sites were searched.", "eV": {"r²SCAN+rVV10": -0.69, "HSE06-D3(BJ)": -1.01, "rev-vdW-DF2": -0.59, "RPBE": 0.75}, "agreement": "The slab's 3 methods with dispersion agree on the sign, and span 0.42 eV, or 61% of r²SCAN+rVV10's value. RPBE, without dispersion, has the opposite sign to r²SCAN+rVV10.", "zero_point_term_to_add_eV": {"r²SCAN+rVV10": 0.0}}, {"quantity": "reaction energy", "definition": "The energy of the path's end less that of the reactants apart. It's negative where the step releases energy. The product is the minimum in which this path ends, and may not be the lowest.", "eV": {"r²SCAN+rVV10": -1.51, "HSE06-D3(BJ)": -1.78, "rev-vdW-DF2": -1.29, "RPBE": -0.29}, "agreement": "The slab's 3 methods with dispersion agree on the sign, and span 0.49 eV, or 32% of r²SCAN+rVV10's value. RPBE, without dispersion, has the same sign as r²SCAN+rVV10.", "zero_point_term_to_add_eV": {"r²SCAN+rVV10": 0.02}}, {"quantity": "reaction energy to the lowest product found", "definition": "The same equation's energy, to the lowest product of a separate search over sites and conformers, which a learned potential proposed and DFT relaxed. No path to that product was calculated. This case's series take this value. Its route or site, before it relaxed: the two halves go to the two atoms of one dimer. In it Ge11 is bonded to Cl147, Ge27, Ge23 and Ge12; Ge12 is bonded to Si146, Ge24, Ge28 and Ge11; Si146 is bonded to Cl148, Cl149, Si145 and Ge12; Cl147 is bonded to Ge11.", "eV": {"r²SCAN+rVV10": -1.96, "HSE06-D3(BJ)": -2.29, "rev-vdW-DF2": -1.69, "RPBE": -0.6}, "agreement": "The slab's 3 methods with dispersion agree on the sign, and span 0.60 eV, or 31% of r²SCAN+rVV10's value. RPBE, without dispersion, has the same sign as r²SCAN+rVV10."}], "rate_constants": {"about": "log₁₀ of rates in s⁻¹ over one saddle at one site, by harmonic transition-state theory. Each takes its method's energies, and r²SCAN+rVV10's quantum vibrations of the atoms that the zero-point terms cover, with those under 50 cm⁻¹ raised to that. The spread is that of the methods with dispersion. It isn't the whole error, since tunnelling, other paths, anharmonic motion and the other atoms' entropy are left out. None is given where a barrier is too low for the theory, or from a molecule that the method binds by under 3kT. They haven't been checked against measurements, and aren't rates of growth or etching.", "tables": [{"of": "From the gas over saddle 1. It's for a free site and an ideal gas at 1 Torr, and holds while adsorbed molecules mostly desorb again. None is given where they would mostly fill the site.", "rates": [{"celsius": 300, "log10_per_second": {"r²SCAN+rVV10": 3.5, "HSE06-D3(BJ)": null, "rev-vdW-DF2": 2.7, "RPBE": -8.3}}, {"celsius": 400, "log10_per_second": {"r²SCAN+rVV10": 3.0, "HSE06-D3(BJ)": null, "rev-vdW-DF2": 2.3, "RPBE": -7.0}}, {"celsius": 500, "log10_per_second": {"r²SCAN+rVV10": 2.6, "HSE06-D3(BJ)": 4.4, "rev-vdW-DF2": 2.1, "RPBE": -6.1}, "spread_in_decades": 2.3}]}, {"of": "From the path's start over saddle 1. The molecule can desorb instead, so this doesn't rank gases by how readily they react.", "rates": [{"celsius": 300, "log10_per_second": {"r²SCAN+rVV10": 11.2, "HSE06-D3(BJ)": 10.8, "rev-vdW-DF2": 11.1, "RPBE": null}, "spread_in_decades": 0.4}, {"celsius": 400, "log10_per_second": {"r²SCAN+rVV10": 11.4, "HSE06-D3(BJ)": 11.0, "rev-vdW-DF2": 11.3, "RPBE": null}, "spread_in_decades": 0.4}, {"celsius": 500, "log10_per_second": {"r²SCAN+rVV10": 11.5, "HSE06-D3(BJ)": 11.2, "rev-vdW-DF2": 11.4, "RPBE": null}, "spread_in_decades": 0.3}]}, {"of": "Backwards from the path's end over saddle 1.", "rates": [{"celsius": 300, "log10_per_second": {"r²SCAN+rVV10": 3.4, "HSE06-D3(BJ)": 3.4, "rev-vdW-DF2": 4.6, "RPBE": 2.4}, "spread_in_decades": 1.2}, {"celsius": 400, "log10_per_second": {"r²SCAN+rVV10": 4.7, "HSE06-D3(BJ)": 4.7, "rev-vdW-DF2": 5.8, "RPBE": 3.9}, "spread_in_decades": 1.1}, {"celsius": 500, "log10_per_second": {"r²SCAN+rVV10": 5.7, "HSE06-D3(BJ)": 5.7, "rev-vdW-DF2": 6.6, "RPBE": 5.0}, "spread_in_decades": 0.9}]}]}, "states": {"about": "All of these are r²SCAN+rVV10's, unless a key names another method. An atom's number is its place in the cell, and a bonded neighbour is any atom within about 1.3 times the sum of the covalent radii, which at a saddle can be a mere contact. Energies count from the surface before the step, with any arriving gas far away. An imaginary wavenumber is from DFT's curvature along a direction that the optimiser's model gave, so its size is a lower limit. Bader's charges are left out where their basins were doubtful, and on a slab with covalent bonds between like atoms, where their signs can mislead. Löwdin's are on another scale, and are too positive by the electrons that their orbitals miss, as their mean shows. A slab's gap and edges are those of the whole thin slab at its k-points, surface states and underside included, so they aren't the material's own. Those points omit Γ, so they can overstate even the slab's gap, and serve only to compare states. Where a molecule has no bound empty level, its LUMO is a state of its box. The dipole is the whole cell's, and is positive where its positive end is on top.", "in_order": [{"state": "the surface before the step", "is": "a minimum", "bonded_neighbours_Å": {"Ge10": "Ge22 2.53, Ge9 2.53, Ge26 2.53", "Ge11": "Ge27 2.44, Ge23 2.44, Ge12 2.53"}, "loewdin_charges_e": {"Ge10": -0.09, "Ge11": 0.2, "mean of all atoms": 0.03}, "gap_eV": {"r²SCAN+rVV10": 0.72, "HSE06-D3(BJ)": 1.07}, "band_edges_from_the_vacuum_eV": {"r²SCAN+rVV10": {"highest_filled": -5.14, "lowest_empty": -4.41}, "HSE06-D3(BJ)": {"highest_filled": -5.23, "lowest_empty": -4.15}}, "dipole_e_Å": -0.1}, {"state": "the arriving gas", "is": "a molecule of Si₂Cl₆", "lengths_Å": {"Si146–Cl147": 2.03}, "bonded_neighbours_Å": {"Si146": "Cl147 2.03, Cl148 2.03, Cl149 2.03, Si145 2.33", "Cl147": "Si146 2.03"}, "loewdin_charges_e": {"Si146": 0.91, "Cl147": -0.2, "mean of all atoms": 0.08}, "homo_lumo_gap_eV": {"r²SCAN+rVV10": 6.07, "HSE06-D3(BJ)": 6.81}}, {"state": "the path's start", "is": "a minimum", "energy_eV": -0.6, "lengths_Å": {"Si146–Ge10": 3.31, "Cl147–Ge11": 3.64, "Si146–Cl147": 2.05}, "bonded_neighbours_Å": {"Ge10": "Ge22 2.50, Ge26 2.50, Ge9 2.52", "Ge11": "Ge23 2.44, Ge27 2.44, Ge12 2.53", "Si146": "Cl149 2.05, Cl148 2.05, Cl147 2.05, Si145 2.35", "Cl147": "Si146 2.05"}, "loewdin_charges_e": {"Ge10": -0.13, "Ge11": 0.2, "Si146": 0.87, "Cl147": -0.19, "mean of all atoms": 0.03}, "gap_eV": {"r²SCAN+rVV10": 0.75, "HSE06-D3(BJ)": 1.1}, "dipole_e_Å": -0.27}, {"state": "saddle 1", "is": "a saddle", "energy_eV": -0.49, "lengths_Å": {"Si146–Ge10": 2.63, "Cl147–Ge11": 3.41, "Si146–Cl147": 2.14}, "angles_deg": {"Cl147–Si146–Ge10": 80, "Si146–Cl147–Ge11": 173}, "imaginary_wavenumber_per_cm": 16, "bonded_neighbours_Å": {"Ge10": "Ge26 2.46, Ge22 2.47, Ge9 2.50, Si146 2.63", "Ge11": "Ge23 2.44, Ge27 2.44, Ge12 2.54", "Si146": "Cl148 2.10, Cl149 2.12, Cl147 2.14, Si145 2.35, Ge10 2.63", "Cl147": "Si146 2.14"}, "loewdin_charges_e": {"Ge10": -0.07, "Ge11": 0.22, "Si146": 0.78, "Cl147": -0.24, "mean of all atoms": 0.03}, "gap_eV": {"r²SCAN+rVV10": 0.79, "HSE06-D3(BJ)": 1.15}, "dipole_e_Å": -0.53}, {"state": "intermediate 1", "is": "a minimum", "energy_eV": -0.69, "lengths_Å": {"Si146–Ge10": 2.42, "Cl147–Ge11": 3.61, "Si146–Cl147": 2.22}, "bonded_neighbours_Å": {"Ge10": "Si146 2.42, Ge26 2.45, Ge22 2.45, Ge9 2.51", "Ge11": "Ge27 2.44, Ge23 2.44, Ge12 2.54", "Si146": "Cl149 2.10, Cl148 2.12, Cl147 2.22, Si145 2.42, Ge10 2.42", "Cl147": "Si146 2.22"}, "loewdin_charges_e": {"Ge10": -0.03, "Ge11": 0.23, "Si146": 0.75, "Cl147": -0.33, "mean of all atoms": 0.03}, "gap_eV": {"r²SCAN+rVV10": 0.79, "HSE06-D3(BJ)": 1.15}, "dipole_e_Å": -0.54, "other_bonds_since_the_reactants": "Ge9–Cl151 formed"}, {"state": "saddle 2", "is": "a saddle", "energy_eV": -0.63, "lengths_Å": {"Si146–Ge10": 2.4, "Cl147–Ge11": 2.88, "Si146–Cl147": 2.47}, "angles_deg": {"Cl147–Si146–Ge10": 82, "Si146–Cl147–Ge11": 167}, "imaginary_wavenumber_per_cm": 99, "bonded_neighbours_Å": {"Ge10": "Si146 2.40, Ge22 2.44, Ge26 2.45, Ge9 2.52", "Ge11": "Ge27 2.44, Ge23 2.44, Ge12 2.62", "Si146": "Cl149 2.08, Cl148 2.08, Cl147 2.47, Ge10 2.40, Si145 2.40", "Cl147": "Si146 2.47"}, "loewdin_charges_e": {"Ge10": -0.01, "Ge11": 0.26, "Si146": 0.72, "Cl147": -0.39, "mean of all atoms": 0.03}, "gap_eV": {"r²SCAN+rVV10": 0.79, "HSE06-D3(BJ)": 1.14}, "dipole_e_Å": -0.46, "other_bonds_since_the_reactants": "Ge9–Cl151 formed"}, {"state": "the path's end", "is": "a minimum", "energy_eV": -1.51, "lengths_Å": {"Si146–Ge10": 2.37, "Cl147–Ge11": 2.21, "Si146–Cl147": 4.26}, "bonded_neighbours_Å": {"Ge10": "Si146 2.37, Ge22 2.45, Ge26 2.46, Ge9 2.51", "Ge11": "Cl147 2.21, Ge27 2.47, Ge23 2.47, Ge12 2.59", "Si146": "Cl149 2.05, Cl148 2.05, Si145 2.36, Ge10 2.37", "Cl147": "Ge11 2.21"}, "loewdin_charges_e": {"Ge10": -0.05, "Ge11": 0.28, "Si146": 0.66, "Cl147": -0.3, "mean of all atoms": 0.03}, "gap_eV": {"r²SCAN+rVV10": 0.64, "HSE06-D3(BJ)": 0.98}, "dipole_e_Å": -0.24}]}, "structures": {"about": "Positions in Å of the reacting groups and the atoms that hold them, with the vacuum along +z. The slab is periodic in its plane, so two bonded atoms may be printed a cell apart. The minima and saddles are r²SCAN+rVV10's.", "the path's start": "Ge9 0.93 8.00 14.90; Ge10 3.35 7.99 15.61; Ge11 8.99 8.00 14.91; Ge12 11.38 8.00 15.74; Ge22 3.91 6.10 14.07; Ge23 8.08 5.87 14.13; Ge26 3.93 9.89 14.10; Ge27 8.10 10.13 14.11; Si145 3.73 6.79 18.76; Si146 4.72 8.91 18.49; Cl147 6.27 8.94 17.14; Cl148 3.37 10.41 18.11; Cl149 5.58 9.40 20.28; Cl150 3.94 6.27 20.73; Cl151 1.72 6.70 18.41; Cl152 4.73 5.35 17.70", "saddle 1": "Ge9 0.86 8.00 14.95; Ge10 3.31 8.07 15.44; Ge11 8.99 8.00 14.93; Ge12 11.39 8.01 15.76; Ge22 3.94 6.08 14.11; Ge23 8.10 5.87 14.13; Ge26 3.91 9.96 13.99; Ge27 8.10 10.13 14.12; Si145 2.56 7.33 18.68; Si146 4.31 8.64 17.80; Cl147 6.11 8.25 16.74; Cl148 3.69 10.64 17.69; Cl149 5.30 8.70 19.68; Cl150 2.15 7.36 20.67; Cl151 0.69 7.78 17.81; Cl152 3.03 5.39 18.16", "saddle 2": "Ge9 0.82 8.00 15.05; Ge10 3.33 7.98 15.28; Ge11 8.82 8.02 15.02; Ge12 11.31 8.01 15.84; Ge22 3.94 5.97 14.05; Ge23 8.09 5.87 14.11; Ge26 3.94 9.98 14.01; Ge27 8.11 10.14 14.06; Si145 2.06 7.74 18.61; Si146 4.13 8.27 17.52; Cl147 6.30 8.46 16.34; Cl148 4.15 10.29 18.02; Cl149 5.08 6.99 18.85; Cl150 1.71 8.49 20.48; Cl151 0.31 8.44 17.52; Cl152 1.74 5.71 18.66", "the path's end": "Ge9 0.74 7.99 14.90; Ge10 3.22 7.99 15.22; Ge11 8.85 8.01 15.30; Ge12 11.39 8.00 15.81; Ge22 3.94 5.97 14.03; Ge23 8.13 5.93 14.17; Ge26 3.94 10.01 14.03; Ge27 8.14 10.08 14.15; Si145 1.64 7.67 18.79; Si146 3.63 7.96 17.56; Cl147 7.88 8.06 17.28; Cl148 4.44 9.74 18.17; Cl149 4.81 6.38 18.10; Cl150 1.61 8.73 20.52; Cl151 0.03 8.37 17.65; Cl152 1.28 5.71 19.17"}, "run_times": ["relaxations with the learned potential PET-MAD and D3(BJ) (144 atoms): 27 s on 8 vCPUs (AMD EPYC).", "r²SCAN+rVV10 relaxation in our DFT code, with the learned potential PET-MAD choosing the steps, 8 runs (144 to 152 atoms): 70 to 853 s each on 16 vCPUs (AMD EPYC, Intel Xeon).", "r²SCAN+rVV10 single point in our DFT code, with a search for lower electronic states, 13 runs (144 to 152 atoms): 153 to 900 s each on 16 vCPUs (AMD EPYC, Intel Xeon).", "search for the step's paths with the learned potential PET-MAD and D3(BJ) (152 atoms): 4,354 s on 16 vCPUs (AMD EPYC).", "r²SCAN+rVV10 relaxation of a molecule in our DFT code, with the learned potential PET-MAD choosing the steps (8 atoms): 15 s on 8 vCPUs (AMD EPYC).", "r²SCAN+rVV10 single point of a molecule in our DFT code, with a search for lower electronic states (8 atoms): 18 s on 8 vCPUs (AMD EPYC).", "r²SCAN+rVV10 search for saddles and their ends in our DFT code, with the learned potential PET-MAD choosing the steps (152 atoms): 11,148 s on 16 vCPUs (AMD EPYC).", "rev-vdW-DF2 single point of a molecule in our DFT code, with a search for lower electronic states (8 atoms): 18 s on 8 vCPUs (AMD EPYC).", "RPBE single point of a molecule in our DFT code, with a search for lower electronic states (8 atoms): 8 s on 8 vCPUs (AMD EPYC).", "HSE06-D3(BJ) single point of a molecule in our DFT code, with a search for lower electronic states (8 atoms): 22 s on 8 vCPUs (AMD EPYC).", "rev-vdW-DF2 single point in our DFT code, with a search for lower electronic states, 2 runs (144 to 152 atoms): 159 to 543 s each on 16 vCPUs (AMD EPYC, Intel Xeon).", "RPBE single point in our DFT code, with a search for lower electronic states, 2 runs (144 to 152 atoms): 130 to 462 s each on 16 vCPUs (AMD EPYC, Intel Xeon).", "HSE06-D3(BJ) single point in our DFT code, with a search for lower electronic states (144 atoms): 44 s on one H200.", "rev-vdW-DF2 single points on 5 structures in our DFT code, with a search for lower electronic states (152 atoms): 1,742 s on 16 vCPUs (Intel Xeon).", "RPBE single points on 5 structures in our DFT code, with a search for lower electronic states (152 atoms): 997 s on 16 vCPUs (AMD EPYC).", "a run of our DFT code that needed more memory (152 atoms): 808 s on 16 vCPUs (AMD EPYC 9755).", "HSE06-D3(BJ) single points on 5 structures in our DFT code, with a search for lower electronic states (152 atoms): 200 s on one H100.", "r²SCAN+rVV10 force constants by finite differences in our DFT code, 6 runs (144 to 152 atoms): 1,836 to 5,602 s each on 16 vCPUs (AMD EPYC, Intel Xeon).", "r²SCAN+rVV10 force constants by finite differences in our DFT code (8 atoms): 120 s on 8 vCPUs (AMD EPYC).", "search for the lowest product with the learned potential PET-MAD and D3(BJ) (152 atoms): 492 s on 16 vCPUs (AMD EPYC).", "HSE06-D3(BJ) single point in our DFT code, with a search for lower electronic states (152 atoms): 42 s on one H100."]}